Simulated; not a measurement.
{"formula": "Cs4SnO4", "space_group": "P2_1/c", "property": "vacancy", "of": {"defect": "Cs vacancy", "site": ["Cs", "4e", 0.4184, 0.1767, 0.7869], "charge": 0}, "method": {"name": "r²SCAN+rVV10 supercell, relaxed in a fixed cell", "program": "dft", "known_error": "In 25 pure metals the vacancy's energy was 0.3 eV from the measured one on average and up to 1.1 eV off, and five vacancies other than O's in compounds with a gap were 0.2 to 1.1 eV too low; no alloy or metallic compound was checked, and of magnetic compounds only two oxides, whose O vacancies were 0.3 and 0.9 eV too high."}, "notes": ["It is in a supercell of 72 atoms that repeats every 13.1 Å.", "In the compound the chemical potential of Cs is at most its element's, and wherever it is lower, the vacancy costs less by as much.", "Only the neutral defect was calculated, though in a crystal with a gap a charged one may cost less.", "An element's sites are numbered in the order in which the structure lists them.", "The values leave out spin–orbit coupling.", "The remaining notes are on the crystal's structure and ground state.", "The gap in r²SCAN+rVV10 is typically 20 to 30% too narrow, by our tests."], "caution": "Some of these results are doubtful; see the notes after them.", "structure": {"cell": {"a": 11.756, "b": 7.211, "c": 11.526, "beta": 111.82}, "sites": [["Cs", "4e", 0.068, 0.078, 0.2108], ["Cs", "4e", 0.1549, 0.6171, 0.0744], ["Cs", "4e", 0.3753, 0.6722, 0.8933], ["Cs", "4e", 0.4184, 0.1767, 0.7869], ["Sn", "4e", 0.2387, 0.1208, 0.9885], ["O", "4e", 0.0812, 0.2251, 0.9802], ["O", "4e", 0.2068, 0.5171, 0.3315], ["O", "4e", 0.3166, 0.5368, 0.6379], ["O", "4e", 0.3508, 0.1692, 0.5005]], "relaxed_in": "r²SCAN+rVV10", "starting_structure": "a measured one from the Crystallography Open Database"}, "values": {"formation_energy_with_its_atom_put_in_its_element_eV": 3.58, "the_same_with_no_atom_moved_eV": 4.12, "element_as": "bcc Cs (space group Im-3m)", "change_of_net_moment_muB": 1.0}, "ground_state": {"method": "r²SCAN+rVV10", "program": "dft", "energy_above_hull_meV_per_atom": 0, "magnetic_order": "none"}, "notes_on_the_results": {"notes": ["Of the sites that DFT relaxed, the cheapest is Cs4.", "Relaxing moves the nearest atoms: 5 O by 0.10 to 0.30 Å outwards; 1 Sn by 0.08 Å outwards. The only distance that shortens by 0.4 Å or more, to under 3.6 Å, is Cs–O, from 3.78 to 3.23 Å. One further Cs atom moves by 0.8 Å.", "The crystal's gap in r²SCAN+rVV10 is 3.18 eV, and the vacancy leaves 1.0 holes in the valence band or near it.", "Many real oxides, nitrides and halides trap a hole on one or two anions beside a cation's vacancy, and a functional without exact exchange tends to spread it. So such a vacancy's empty levels may lie much deeper in the gap, and nothing here shows that it is a shallow acceptor.", "A learned potential (PET-OMat) gave DFT its first guesses, and found no other low minimum by pushing the atoms around this vacancy. From the undistorted crystal, DFT reached the same energy. Also relaxed: Cs3, 0.09 eV higher (its largest move is Cs's 0.42 Å); Cs2, 0.44 eV higher (its largest move is Cs's 0.52 Å and its shortest new contact is Cs–O at 3.60 Å); Cs1, 0.52 eV higher (its largest move is Cs's 0.32 Å).", "The remaining notes are on the crystal's structure and ground state.", "An estimate puts this formula's other structure higher. It rests on a stored DFT result in the DFT code's r²SCAN, shifted by a fit to the scale of the DFT code's r²SCAN+rVV10. Only the shift depends on a structure that a learned potential relaxed."]}, "run_times": {"this_property": ["The learned potential PET-OMat, relaxations of a supercell with a vacancy (71 atoms, 4 defect positions): 1.7 min on 16 vCPUs (Intel Xeon).", "r²SCAN+rVV10 relaxation in a fixed cell, 15 runs (4 k-points): from 33 s (71 atoms, 5 steps) to 90 s (71 atoms, spin-polarised, 5 steps) on 16 vCPUs, summing to 14 min.", "r²SCAN+rVV10 single point, 21 runs: from 13 s (36 atoms, 16 k-points) to 1.7 min (71 atoms, 2×2×2 k-mesh, spin-polarised) on 16 vCPUs, summing to 17 min.", "r²SCAN+rVV10 single point (36 atoms, 8 k-points): 16 s on 4 vCPUs (Intel Xeon).", "Together these used 8.7 vCPU-hours.", "Its runs, timed or not, include those on the perfect crystal, but not any shared ones behind its element's energy."]}}